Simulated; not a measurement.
{"formula": "SrGe2O3S2", "space_group": "P2_1/c", "property": "orbital make-up of the electronic states", "method": {"name": "r²SCAN, with Löwdin's projections of the states", "program": "our DFT code", "known_error": "In our tests on 61 crystals, our DFT code and VASP agreed within 0.05 eV on a centre and 1 point on a share nine times in ten, but another choice of orbitals often changes a share by 10 to 60% of itself, and typically moves a centre by 0.1 eV, or by 0.3 for an early metal's d and 0.7 for a metal's p."}, "notes": ["Our DFT code projects the states on free atoms' orbitals, made orthogonal by Löwdin's method, and our own script averages over energy, so counts and shares are approximate.", "A shell's centre is the mean energy of the middle 80% of its filled states, over all its element's atoms, and its marks are the means around their 10% and 90% points. Its count includes its share of the bonds, so a formally empty shell has one too.", "What a shell has below the lowest energy that is counted, as in the 2s bands of N, O and F, is left out, so its count can be short.", "Energies are from the valence-band top, and states are counted down to −12 eV, or −17 for Ge 4s. A shell may have gaps between its marks, so its centre is a mean and needn't be a level. Weight in a distant band can pull a mark far out, and the centre too.", "The shares of the highest filled and the lowest empty state are means over any states that are degenerate with them. Those within 0.3 eV can differ, since a flatter band nearby can outweigh that state.", "The empty d shell of Sr is projected on for the shares, and not for the counts.", "The d shell of Sr is wide enough to take in part of the neighbours' states, so its weight in the filled states can be too high.", "The remaining notes are on the crystal's structure and ground state.", "The gap in r²SCAN is typically 20 to 30% too narrow, by our tests."], "caution": "Some of these results are doubtful; see the notes after them.", "values": {"filled_shells": {"Ge 4s": {"electrons_per_atom": 0.7, "centre_eV": -8.92, "lower_mark_eV": -12.3, "upper_mark_eV": -4.4}, "Ge 4p": {"electrons_per_atom": 1.2, "centre_eV": -4.96, "lower_mark_eV": -9.3, "upper_mark_eV": -1.8}, "O 2p": {"electrons_per_atom": 5.0, "centre_eV": -3.92, "lower_mark_eV": -7.3, "upper_mark_eV": -2.0}, "S 3p": {"electrons_per_atom": 4.8, "centre_eV": -1.39, "lower_mark_eV": -3.9, "upper_mark_eV": -0.2}}, "shares_within_0.3_eV_of_the_valence_band_top_percent": {"S 3p": 85, "O 2p": 5, "Ge 4p": 3, "Sr 4d": 3, "the rest": 3}, "shares_within_0.3_eV_of_the_conduction_band_bottom_percent": {"Ge 4s": 30, "S 3p": 15, "O 2p": 8, "Ge 4p": 2, "the rest": 44}, "shares_of_the_highest_filled_state_percent": {"S 3p": 88, "O 2p": 5, "Ge 4p": 3, "Sr 4d": 2, "Ge 4s": 1, "the rest": 2}, "shares_of_the_lowest_empty_state_percent": {"Ge 4s": 29, "S 3p": 12, "O 2p": 7, "Ge 4p": 2, "the rest": 50}}, "structure": {"cell": {"a": 7.374, "b": 9.16, "c": 8.848, "beta": 95.02}, "sites": [["Sr", "4e", 0.1666, 0.0914, 0.2757], ["Ge", "4e", 0.3995, 0.7067, 0.4557], ["Ge", "4e", 0.4084, 0.078, 0.749], ["O", "4e", 0.4084, 0.6193, 0.8651], ["O", "4e", 0.4172, 0.2109, 0.8976], ["O", "4e", 0.4972, 0.0858, 0.1729], ["S", "4e", 0.1407, 0.643, 0.516], ["S", "4e", 0.1484, 0.0986, 0.6294]], "relaxed_in": "r²SCAN", "starting_structure": "a calculated one from the Open Quantum Materials Database"}, "ground_state": {"method": "r²SCAN", "program": "our DFT code", "energy_above_hull_meV_per_atom": 0, "magnetic_order": "none"}, "notes_on_the_results": {"notes": ["The rest of the states lies in shells that aren't named, such as most elements' outer s, or in no orbital, as between the atoms. At the conduction-band bottom it is so large that the named shells are a poor description. Most metals' empty p shells aren't projected on, so their neighbours' counts and shares take in part of that weight."]}, "run_times": {"this_property": ["Our DFT code, r²SCAN single point with density of states, 2 runs (32 atoms, 36 k-points, 336-point k-mesh for the density of states): 92 s to 1.7 min each on 16 vCPUs (AMD EPYC).", "Of these, the runs added for the analysis of the shells (methods run: r²SCAN) used 27 vCPU-minutes.", "Of these, the runs added for the analysis of the band edges (methods run: r²SCAN) used 25 vCPU-minutes.", "A calculation may also rest on runs that weren't added for it."]}}